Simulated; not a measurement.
{"material": "amorphous SiO₂/largely crystalline HfO₂ with an oxide layer of 75% Dy and 25% Lu", "family": "dipole layers between amorphous silica and largely crystalline hafnia", "design": {"dopant": "Dy", "codopant": "Lu", "share": 25}, "added_cations_1e14_per_cm2": {"Dy": 5.44, "Lu": 1.81}, "method": "Learned potentials made this structure. NEP89 quenched the two films, and PET-MAD relaxed them, and then, with every mass set to 25 u, melted the middle of the stack at 5000 K, held it at 3200 K for 4.5 ps, cooled it to 1400 K in 9 ps and then to 100 K, and relaxed it. r²SCAN in our DFT code at 500 eV (PAW, Γ point, dipole correction) then relaxed it for up to 12 steps, towards 0.12 eV/Å. Atoms tagged 0 stayed where the potentials put them, and those tagged 2 moved as one body. The undoped stacks' and crystalline oxides' values were calculated beforehand in our DFT code, with the same PAW files. A threshold shift is the vacuum step of a blank, which is the same stack with a layer of HfO₂, less this stack's. The learned potential is poor for open 4f shells, so it melted Y in place of Dy, and only the DFT relaxation tells the two apart. There Dy is trivalent, with its 4f electrons held in the core, so their levels are left out of the gap.", "check_against_measurements": "This method missed its check: for six elements, differences between mean shifts were 0.32 V off, where 0.25 was allowed and predicting no change gives 0.44. That supports a large change's direction, and not its size. The other quantities are unchecked. Measured with Dy alone, in other stacks: about −0.25 V from a 1 nm cap, of which an unknown share reached the interface (Van Elshocht et al., Journal of Vacuum Science and Technology B 27, 209, 2009). No measured shift was compared for Lu.", "limits": "There is no silicon channel, gate metal or fixed charge, and the layer was put at the interface by hand. The potentials have no explicit long-range electrostatics. PET-MAD's energies favour large dipoles more than r²SCAN's do, so it probably exaggerates differences between layers. The slab's free faces can set its gap. The melt's height is fixed by an assumed volume for each oxide, which the added thickness mostly repeats.", "note": "This is one small glass. Its step scatters from glass to glass by 0.6 to 1.2 V, depending on the layer, so only the mean of many is a prediction. A state's shares are as our DFT code divides it among the atoms, and another division would give other shares.", "caution": "Some of these results are doubtful; see the notes after them.", "zero_of_the_shifts": "The blank only adds HfO₂ to HfO₂, which should shift nothing, yet its vacuum step lies 0.26 ± 0.05 V from that of the stack with no layer, for an unknown cause. So the zero of these shifts is unsure by about that much, and those from the blank were mostly more negative than the measured ones.", "threshold_shift_of_all_cells_V": {"mean": -0.38, "standard_error": 0.07, "cells": 128, "mean_from_the_stack_with_no_layer": -0.116}, "r2SCAN": {"vacuum_step_hafnia_less_silica_eV": -1.007, "slab_gap_eV": 3.833, "highest_filled_state_shares": {"O": 0.9, "Si": 0.0, "Hf": 0.01, "Dy": 0.03, "Lu": 0.05}, "lowest_empty_state_shares": {"O": 0.4, "Si": 0.0, "Hf": 0.6, "Dy": 0.0, "Lu": 0.0}, "threshold_shift_V": 0.041, "largest_force_left_eV_per_angstrom": 0.09, "dopants": {"Dy": {"effective_coordination_number": 4.83, "oxygen_bond_angstrom": 2.21, "share_of_its_oxygens_on_Si": 0.38, "share_of_its_oxygens_on_Hf": 0.65}, "Lu": {"effective_coordination_number": 4.74, "oxygen_bond_angstrom": 2.175, "share_of_its_oxygens_on_Si": 0.4, "share_of_its_oxygens_on_Hf": 0.7}}, "Si_O_Si_bridges": 40, "oxygens_on_one_Si": 16, "O_O_bonds": 0}, "HSE06_on_that_structure": {"vacuum_step_hafnia_less_silica_eV": -1.093, "slab_gap_eV": 4.838}, "structure_from_the_learned_potentials": {"cell_angstrom": [10.5, 10.5, 29.0], "elements": "O Si Si Si O O O Si O O O O O O O Si O O Si Si O O Si O O Si O O Si O Si O Si O Si O O O Si O O O O O Si Si O O O Si O O O O Si O O Si O O O O O Si O Si O Si Si Si O O O O Hf O O O Hf Hf O Hf O Hf Hf O O Hf O O O O Hf O O O O Hf Hf O O O Hf O O Hf O O O O Hf O Hf Hf O O Hf Hf Hf O O O O O O O O O Hf O O Hf Hf Hf Hf O O O O Hf O O O O Dy Lu Dy Dy O O O Dy O O Dy O O O O O Lu Dy O O", "tags": "00010101100101010011101101110001011110000001000010010101011110101100010112121211111222221212111212222222112122211212121121221211112122121122211111111111111111111111", "positions_angstrom": [[7.743, 0.365, 5.458], [9.655, 6.299, 8.077], [7.18, 1.645, 6.333], [8.795, 6.228, 10.939], [1.966, 5.513, 5.66], [3.174, 2.754, 13.913], [10.245, 7.582, 7.292], [1.796, 9.814, 10.188], [8.736, 10.093, 12.343], [6.762, 8.245, 5.264], [7.498, 1.3, 7.911], [7.836, 1.702, 15.12], [8.402, 5.485, 7.426], [5.243, 6.301, 12.158], [0.429, 5.288, 7.998], [9.975, 9.107, 16.859], [3.124, 0.401, 6.684], [3.268, 7.054, 7.422], [3.302, 9.551, 15.694], [1.659, 2.324, 13.671], [5.28, 4.047, 10.653], [9.973, 4.476, 5.706], [5.646, 5.579, 10.737], [5.374, 0.748, 12.17], [5.882, 6.712, 7.251], [9.819, 9.006, 11.817], [7.465, 5.672, 13.702], [7.154, 9.914, 9.969], [1.796, 0.036, 7.554], [5.55, 1.588, 6.134], [4.544, 6.226, 8.009], [0.202, 9.42, 10.487], [3.195, 3.532, 8.101], [9.397, 6.766, 9.56], [10.107, 3.461, 11.832], [9.614, 10.32, 15.902], [7.253, 5.899, 10.67], [1.057, 1.199, 8.449], [6.973, 10.341, 8.46], [4.412, 6.795, 5.124], [4.245, 4.676, 7.627], [9.366, 8.758, 5.272], [4.045, 2.17, 8.21], [2.376, 3.395, 9.567], [7.913, 9.271, 5.853], [8.308, 4.665, 6.029], [7.144, 5.593, 5.225], [2.264, 9.379, 8.6], [9.656, 4.975, 11.473], [2.872, 6.86, 5.845], [5.365, 10.351, 8.102], [4.823, 6.417, 9.588], [7.734, 9.245, 7.501], [2.537, 9.2, 11.53], [6.051, 6.814, 5.639], [10.431, 2.614, 10.438], [7.751, 3.126, 6.003], [6.057, 6.493, 13.548], [4.887, 9.819, 15.484], [1.488, 0.755, 13.105], [0.604, 9.477, 18.027], [1.903, 3.441, 7.089], [9.029, 7.563, 11.881], [0.908, 4.65, 6.566], [0.33, 5.38, 14.721], [1.874, 9.66, 12.967], [0.64, 10.018, 6.583], [0.274, 8.526, 6.092], [4.538, 0.976, 7.252], [1.33, 2.129, 9.754], [1.712, 7.989, 5.454], [5.018, 6.221, 14.826], [6.252, 0.572, 20.278], [2.28, 5.83, 22.055], [10.089, 2.441, 19.595], [10.253, 2.335, 21.848], [5.895, 8.741, 17.797], [2.281, 9.331, 22.058], [2.323, 4.282, 18.614], [9.988, 5.846, 19.701], [7.46, 7.449, 16.217], [5.06, 5.657, 19.765], [8.8, 7.646, 19.976], [3.747, 9.33, 23.455], [6.411, 0.587, 22.353], [7.526, 2.338, 22.056], [4.998, 5.836, 21.871], [6.411, 7.585, 22.353], [6.049, 7.485, 20.137], [5.042, 0.584, 23.828], [8.637, 4.525, 15.871], [7.857, 4.087, 23.872], [2.166, 0.516, 18.448], [3.953, 3.847, 19.595], [6.303, 4.124, 20.29], [7.524, 9.336, 22.058], [3.312, 6.262, 18.85], [3.746, 2.329, 23.455], [9.003, 2.335, 23.436], [10.296, 7.585, 23.802], [7.855, 0.588, 23.871], [10.252, 5.834, 21.848], [3.745, 5.83, 23.453], [4.998, 9.335, 21.872], [0.945, 4.173, 20.217], [7.425, 7.46, 18.396], [2.598, 7.579, 23.871], [2.729, 4.132, 16.673], [2.599, 4.08, 23.871], [5.042, 7.581, 23.828], [1.167, 0.58, 22.336], [6.234, 3.863, 16.096], [9.912, 9.402, 19.802], [1.166, 4.08, 22.333], [0.866, 5.69, 18.093], [2.598, 0.58, 23.876], [5.4, 2.313, 19.737], [9.003, 5.834, 23.435], [7.658, 4.197, 17.684], [0.964, 0.496, 20.182], [10.297, 4.082, 23.804], [3.282, 8.077, 16.483], [10.294, 0.585, 23.804], [5.042, 4.084, 23.829], [0.028, 7.733, 16.311], [4.999, 2.337, 21.872], [8.761, 5.957, 18.055], [9.017, 0.699, 19.427], [1.963, 7.574, 18.111], [0.863, 7.6, 19.988], [2.281, 2.329, 22.057], [5.584, 8.002, 15.886], [1.166, 7.581, 22.333], [9.002, 9.334, 23.436], [7.406, 3.561, 14.439], [7.525, 5.835, 22.056], [5.646, 3.572, 13.557], [9.253, 2.681, 17.602], [7.856, 7.584, 23.87], [6.411, 4.086, 22.354], [10.252, 9.335, 21.848], [6.307, 8.099, 13.769], [8.916, 4.071, 19.692], [2.491, 0.185, 16.472], [6.533, 9.629, 11.967], [4.338, 4.179, 15.252], [0.369, 3.985, 16.194], [4.5, 2.585, 12.01], [2.128, 0.921, 10.552], [3.952, 1.07, 19.027], [0.605, 2.259, 14.882], [7.995, 0.919, 17.315], [6.64, 2.413, 18.191], [0.399, 8.954, 13.062], [4.921, 9.462, 19.625], [8.69, 9.129, 17.915], [1.295, 2.435, 18.332], [8.993, 2.846, 12.855], [1.095, 3.326, 12.51], [2.749, 9.215, 14.198], [9.164, 6.474, 15.024], [9.484, 0.9, 14.016], [2.902, 9.127, 18.988], [6.201, 5.739, 18.125]]}, "structure_after_r2SCAN": {"cell_angstrom": [10.5, 10.5, 29.0], "elements": "O Si Si Si O O O Si O O O O O O O Si O O Si Si O O Si O O Si O O Si O Si O Si O Si O O O Si O O O O O Si Si O O O Si O O O O Si O O Si O O O O O Si O Si O Si Si Si O O O O Hf O O O Hf Hf O Hf O Hf Hf O O Hf O O O O Hf O O O O Hf Hf O O O Hf O O Hf O O O O Hf O Hf Hf O O Hf Hf Hf O O O O O O O O O Hf O O Hf Hf Hf Hf O O O O Hf O O O O Dy Lu Dy Dy O O O Dy O O Dy O O O O O Lu Dy O O", "tags": "00010101100101010011101101110001011110000001000010010101011110101100010112121211111222221212111212222222112122211212121121221211112122121122211111111111111111111111", "positions_angstrom": [[7.743, 0.365, 5.458], [9.655, 6.299, 8.077], [7.18, 1.645, 6.333], [8.904, 6.235, 10.966], [1.966, 5.513, 5.66], [3.405, 2.879, 13.725], [10.245, 7.582, 7.292], [1.877, 9.804, 10.19], [8.891, 10.043, 12.4], [6.762, 8.245, 5.264], [7.498, 1.3, 7.911], [8.245, 1.653, 15.144], [8.402, 5.485, 7.426], [5.304, 6.062, 12.177], [0.429, 5.288, 7.998], [10.456, 9.088, 16.717], [3.124, 0.401, 6.684], [3.268, 7.054, 7.422], [3.735, 9.478, 15.59], [1.898, 2.403, 13.565], [5.575, 3.998, 10.493], [9.973, 4.476, 5.706], [5.767, 5.55, 10.686], [5.441, 0.672, 12.132], [5.882, 6.712, 7.251], [10.0, 8.985, 11.886], [7.682, 5.531, 13.517], [7.202, 9.924, 9.964], [1.796, 0.036, 7.554], [5.55, 1.588, 6.134], [4.544, 6.226, 8.009], [0.307, 9.371, 10.518], [3.195, 3.532, 8.101], [9.46, 6.778, 9.57], [10.236, 3.432, 11.763], [10.235, 10.472, 15.951], [7.332, 6.067, 10.7], [1.057, 1.199, 8.449], [6.973, 10.341, 8.46], [4.412, 6.795, 5.124], [4.245, 4.676, 7.627], [9.366, 8.758, 5.272], [4.045, 2.17, 8.21], [2.4, 3.402, 9.562], [7.913, 9.271, 5.853], [8.308, 4.665, 6.029], [7.144, 5.593, 5.225], [2.264, 9.379, 8.6], [9.724, 4.93, 11.428], [2.872, 6.86, 5.845], [5.365, 10.351, 8.102], [4.862, 6.388, 9.591], [7.734, 9.245, 7.501], [2.691, 9.206, 11.49], [6.051, 6.814, 5.639], [10.45, 2.596, 10.363], [7.751, 3.126, 6.003], [6.275, 6.356, 13.448], [5.316, 9.686, 15.303], [1.79, 0.785, 13.125], [1.15, 9.249, 17.888], [1.903, 3.441, 7.089], [9.316, 7.481, 11.991], [0.908, 4.65, 6.566], [0.648, 5.385, 14.487], [2.133, 9.684, 12.96], [0.64, 10.018, 6.583], [0.274, 8.526, 6.092], [4.538, 0.976, 7.252], [1.372, 2.12, 9.741], [1.712, 7.989, 5.454], [5.358, 6.118, 14.811], [6.879, 0.526, 20.174], [2.921, 5.78, 21.972], [10.686, 2.442, 19.552], [10.894, 2.284, 21.766], [6.38, 8.632, 17.699], [2.922, 9.28, 21.975], [2.873, 4.238, 18.506], [10.545, 5.787, 19.648], [7.894, 7.35, 16.075], [5.661, 5.597, 19.688], [9.424, 7.603, 19.822], [4.387, 9.279, 23.372], [7.052, 0.536, 22.27], [8.167, 2.287, 21.973], [5.639, 5.785, 21.788], [7.052, 7.534, 22.271], [6.692, 7.423, 20.04], [5.682, 0.533, 23.745], [8.98, 4.523, 15.674], [8.498, 4.036, 23.789], [2.763, 0.475, 18.377], [4.587, 3.783, 19.33], [6.898, 4.074, 20.196], [8.164, 9.286, 21.976], [3.89, 6.195, 18.857], [4.387, 2.278, 23.372], [9.644, 2.284, 23.353], [10.936, 7.534, 23.72], [8.496, 0.537, 23.788], [10.892, 5.783, 21.765], [4.386, 5.779, 23.37], [5.639, 9.284, 21.789], [1.611, 4.15, 20.134], [8.001, 7.403, 18.25], [3.239, 7.528, 23.789], [3.078, 4.143, 16.532], [3.239, 4.029, 23.788], [5.682, 7.53, 23.746], [1.807, 0.529, 22.253], [6.582, 3.805, 16.001], [10.526, 9.345, 19.72], [1.807, 4.029, 22.251], [1.403, 5.723, 18.017], [3.239, 0.529, 23.793], [5.986, 2.259, 19.652], [9.644, 5.783, 23.353], [8.043, 4.174, 17.468], [1.583, 0.391, 20.094], [10.938, 4.031, 23.721], [3.714, 8.03, 16.419], [10.935, 0.534, 23.721], [5.682, 4.033, 23.747], [0.201, 7.792, 15.889], [5.64, 2.286, 21.79], [9.254, 5.801, 18.009], [9.662, 0.67, 19.346], [2.587, 7.531, 18.178], [1.495, 7.569, 20.0], [2.922, 2.278, 21.975], [6.006, 7.893, 15.826], [1.806, 7.53, 22.251], [9.643, 9.284, 23.353], [7.742, 3.459, 14.344], [8.166, 5.784, 21.974], [5.974, 3.382, 13.474], [9.765, 2.801, 17.589], [8.497, 7.534, 23.787], [7.052, 4.035, 22.271], [10.892, 9.284, 21.766], [6.591, 7.948, 13.607], [9.586, 4.041, 19.867], [3.031, 0.16, 16.401], [6.697, 9.622, 11.989], [4.673, 4.072, 15.144], [0.74, 4.162, 16.113], [4.766, 2.577, 11.911], [2.162, 0.914, 10.534], [4.55, 1.008, 18.937], [0.889, 2.394, 14.804], [8.608, 0.935, 17.322], [7.172, 2.39, 18.079], [0.613, 9.057, 13.101], [5.535, 9.412, 19.558], [9.184, 9.127, 17.793], [1.885, 2.374, 18.295], [9.199, 2.767, 12.82], [1.256, 3.284, 12.35], [3.043, 9.178, 14.142], [9.472, 6.497, 14.657], [9.869, 0.861, 14.021], [3.497, 9.112, 18.962], [6.69, 5.724, 17.986]]}, "notes_on_the_results": {"known_limit": "Where our DFT code holds a lanthanide's 4f shell in the core, it uses pslibrary's PAW files with an added f projector. That projector was set by agreement with VASP, so a repeat in VASP isn't wholly independent. "}, "run_times": ["melt and quench of 2 cells with the learned potential PET-MAD, 64 runs (164 atoms): 1,991 to 6,834 s each on 4 vCPUs (AMD EPYC, Intel Xeon).", "r²SCAN relaxation in our DFT code, 128 runs (164 atoms): 151 to 884 s each on 16 vCPUs (AMD EPYC, Intel Xeon).", "HSE06 single point in our DFT code, 4 runs (164 atoms): 485 to 964 s each on 16 vCPUs (AMD EPYC, Intel Xeon)."]}